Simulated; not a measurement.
{"formula": "Li3Pd", "space_group": "Fm-3m", "property": "surface energy and work function", "of": {"face": "(1 0 0)", "termination": "half a plane of Li, with LiPd at 1.54 Å beneath it as cut"}, "method": {"name": "r²SCAN on a slab", "program": "dft", "known_error": "In our r²SCAN tests, work functions were 0.2 eV too low on average and up to 0.7 (37 faces of 16 crystals), and five elements' mean surface energies within 21% of measurement; compounds' are untested."}, "notes": ["The surface stress is rough: in our test on one face of a metal, it went from 0.8 to 1.9 N/m with the mesh and the thickness.", "The cut leaves half of one plane on each side, and a face that ends in a whole plane can have very different values.", "The cut breaks 42.4 Li–Li (2.66 to 3.07 Å) and 31.8 Li–Pd (2.66 to 3.07 Å) bonds per nm², for the two new faces together.", "The slab is bare and stoichiometric. A learned potential (PET-OMat) chose its cut and starting positions, from which r²SCAN relaxed it. A reconstruction may have been missed, and no other thickness was tried."], "caution": "Some of these results are doubtful; see the notes after them.", "values": {"surface_energy_J_per_m2": 0.71, "work_function_eV": 2.86, "tensile_surface_stress_averaged_over_directions_N_per_m": 1.4, "outer_atoms_move_out_from_slab_middle_A": {"Li": {"least": -0.27, "greatest": 0.34}}}, "structure": {"cell": {"a": 6.14}, "sites": [["Li", "4a", 0, 0, 0], ["Li", "8c", 0.25, 0.25, 0.25], ["Pd", "4b", 0.5, 0.5, 0.5]], "relaxed_in": "r²SCAN", "starting_structure": "a measured one from the Crystallography Open Database", "slab": {"atoms": 40, "thickness_A": 15.4, "surface_cell": {"a": 4.34, "b": 8.68, "gamma": 90.0}}}, "ground_state": {"method": "r²SCAN", "program": "dft", "energy_above_hull_meV_per_atom": 6, "magnetic_order": "none"}, "notes_on_the_results": {"notes": ["Relaxing forms new Li–Li bonds of 2.89 Å in place of severed ones.", "It moves Li atoms by up to 2.2 Å, so the values are of a face that has rearranged, and may no longer end as it was cut.", "Another cut of this face gives 0.75 J/m², as the mean of its two sides."]}, "run_times": {"this_property": ["The learned potential PET-OMat, first guess at the structure, which DFT may not use (4 atoms): 11 s on 4 vCPUs (AMD EPYC).", "The learned potential PET-OMat, screening and relaxations of candidate slabs, 3 runs (at most 112 atoms): from 18 s (1 face) to 3.4 min (8 faces) on 16 vCPUs, summing to 4.5 min.", "r²SCAN relaxation in a fixed cell, 2 runs (cell with vacuum): 14 s (20 atoms, 81 k-points, 4 steps) and 20 s (28 atoms, 54 k-points, 5 steps) on 16 vCPUs (AMD EPYC).", "r²SCAN single point, 2 runs (cell with vacuum): 11 s (20 atoms, 169 k-points) and 17 s (28 atoms, 117 k-points) on 16 vCPUs (AMD EPYC).", "r²SCAN single point (4 atoms, 3,718 k-points): 24 s on 4 vCPUs (AMD EPYC).", "r²SCAN single point, 7 runs: from 15 s (16 atoms, 169 k-points, cell with vacuum) to 75 s (40 atoms, 91 k-points, cell with vacuum) on 4 vCPUs, summing to 4.7 min.", "r²SCAN relaxation in a fixed cell (16 atoms, 81 k-points, cell with vacuum, 4 steps): 17 s on 4 vCPUs (Intel Xeon 6975P-C).", "r²SCAN relaxation in a fixed cell, 2 runs (45 k-points, cell with vacuum, 5 steps): 35 s (40 atoms) and 39 s (32 atoms) on 16 vCPUs (AMD EPYC).", "Together these used 2.2 vCPU-hours.", "These runs were for 5 cuts of its faces together."]}}